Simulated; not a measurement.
{"formula": "La8Ga2Sn", "space_group": "C2/m", "property": "Mössbauer parameters", "of": {"nucleus": "119Sn"}, "method": {"name": "r²SCAN", "program": "dft", "known_error": "In our tests its isomer shifts missed 27 measured ones by 0.12 mm/s on average, and its splittings were typically a quarter off, and too large for tin(II)."}, "notes": ["The parameters are for atoms at rest. Velocities are for the γ ray of 23.87 keV. The splitting has the sign of eQVzz, for the excited level's tabulated quadrupole moment Q of −132 mb (Stone, IAEA, INDC(NDS)-0833, 2021).", "The isomer shift is against CaSnO₃ or SnO₂, from the density at the nucleus by a straight line that is fitted to the measured shifts of 27 sites. How well it ranks similar crystals hasn't been tested.", "Spin–orbit coupling is left out, which can move the gradients at and beside Sn. In our tests it moved some heavy elements' by next to nothing, and Bi's in Bi₂Se₃ by over half.", "Where the asymmetry is near 1, the signs and Vzz's axis say little."], "structure": {"cell": {"a": 17.955, "b": 4.939, "c": 8.305, "beta": 111.44}, "sites": [["La", "4i", 0.1119, 0, 0.4415], ["La", "4i", 0.1718, 0, 0.9282], ["La", "4i", 0.338, 0, 0.7453], ["La", "4i", 0.4459, 0, 0.2577], ["Ga", "4i", 0.2828, 0, 0.3212], ["Sn", "2a", 0, 0, 0]], "relaxed_in": "r²SCAN", "starting_structure": "a calculated one from the Alexandria database"}, "values": {"sites": {"Sn": {"isomer_shift_mm_per_s": 1.84, "quadrupole_splitting_mm_per_s": 0.35, "Vzz_1e21_V_per_m2": -3.8, "asymmetry": 0.82, "Vzz_axis": "towards a neighbouring La"}}}, "ground_state": {"method": "r²SCAN", "program": "dft", "energy_above_hull_meV_per_atom": 46, "magnetic_order": "none"}, "notes_on_the_results": {"notes": ["By Löwdin's projections, Sn's valence shell holds 1.39 s and 2.98 p electrons, of which the p orbital along the axis of Vzz holds 0.98 electrons, and the two across it 1.00 each on average. These counts move charge from anions to cations, so they compare only between sites with like neighbours, and to about 0.03 electron. In our tests an imbalance of under 0.2 electron followed the gradient poorly. In a few test crystals an s electron was worth about +3.6 mm/s of shift, and a p electron −0.4."]}, "run_times": {"this_property": ["r²SCAN single point with electric field gradients, 2 runs (11 atoms): 13 s (288 k-points) and 44 s (648 k-points) on 16 vCPUs.", "r²SCAN single point (11 atoms, 288 k-points): 42 s on 16 vCPUs (Intel Xeon).", "Together these used 26 vCPU-minutes."]}}